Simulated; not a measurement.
{"formula": "Cu3Si", "space_group": "P6_3/mmc", "property": "orbital make-up of the electronic states", "method": {"name": "r²SCAN, with Löwdin's projections of the states", "program": "our DFT code", "known_error": "In our tests on 61 crystals, our DFT code and VASP agreed within 0.05 eV on a centre and 1 point on a share nine times in ten, but another choice of orbitals often changes a share by 10 to 60% of itself, and typically moves a centre by 0.1 eV, or by 0.3 for an early metal's d and 0.7 for a metal's p."}, "notes": ["Our DFT code projects the states on free atoms' orbitals, made orthogonal by Löwdin's method, and our own script averages over energy, so counts and shares are approximate.", "A shell's centre is the mean energy of the middle 80% of its filled states, over all its element's atoms, and its marks are the means around their 10% and 90% points. Its count includes its share of the bonds, so a formally empty shell has one too.", "Energies are from the Fermi level, and states are counted down to −12 eV, or −17 for Si 3p. A shell may have gaps between its marks, so its centre is a mean and needn't be a level. Weight in a distant band can pull a mark far out, and the centre too.", "Densities of states are of both spins, and are converged to about 5%, except beside narrow peaks and in dips. Those at the Fermi level are averaged over about 0.1 eV, so beside a steep edge they take in its tail.", "The rest of the states lies in shells that aren't named, such as most elements' outer s, or in no orbital, as between the atoms. Most metals' empty p shells aren't projected on, so their neighbours' counts and shares take in part of that weight."], "caution": "The crystal's structure or ground state is in some doubt; see the notes after the results.", "structure": {"cell": {"a": 3.996, "c": 7.207}, "sites": [["Cu", "2b", 0, 0, 0.25], ["Cu", "4f", "1/3", "2/3", 0.5806], ["Si", "2c", "1/3", "2/3", 0.25]], "relaxed_in": "r²SCAN", "starting_structure": "a calculated one from the Alexandria database"}, "values": {"filled_shells": {"Cu 3d": {"electrons_per_atom": 9.7, "centre_eV": -3.43, "lower_mark_eV": -4.9, "upper_mark_eV": -2.3}, "Si 3p": {"electrons_per_atom": 3.7, "centre_eV": -4.16, "lower_mark_eV": -7.0, "upper_mark_eV": -0.6}}, "states_at_the_fermi_level_per_eV_per_atom": 0.25, "mean_states_per_eV_per_atom_in_ranges_from_the_fermi_level": {"−1.5 to 0 eV": 0.4, "−0.3 to 0 eV": 0.28, "0 to 0.3 eV": 0.23, "0 to 1.5 eV": 0.16}, "shares_at_the_fermi_level_percent": {"Si 3p": 44, "Cu 3d": 33, "the rest": 24}, "states_at_the_fermi_level_per_eV_per_atom_of_its_element": {"Cu 3d": 0.11, "Si 3p": 0.44}}, "ground_state": {"method": "r²SCAN", "program": "our DFT code", "energy_above_hull_meV_per_atom": 56, "magnetic_order": "none"}, "notes_on_the_results": {"notes": ["Within 1.5 eV of the Fermi level the density of states, per eV and atom and averaged over about 0.1 eV, is highest (0.51) at −0.95 eV. Within 1.5 eV of the Fermi level it is lowest (0.093) at the upper end of that range.", "The remaining notes are on the crystal's structure and ground state.", "Another structure of this formula, one built by analogy in space group Pmmn, lies 44 meV per atom below the crystal."]}, "run_times": {"this_property": ["Our DFT code, r²SCAN single point with density of states (8 atoms, 500 k-points, 3,249-point k-mesh for the density of states): 25 s on 4 vCPUs (AMD EPYC)."]}}